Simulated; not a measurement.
{"formula": "Mg2SiSe4", "space_group": "I-42m", "property": "piezoelectric response", "method": {"name": "r²SCAN+rVV10, from the Berry phases and stresses of strained cells, the Born charges and the vibrations at Γ, at 0 K, with the response to a field in r²SCAN", "program": "dft", "known_error": "In our tests of r²SCAN on three crystals like wurtzite, d₃₃ was 2 to 20% from the measured one, and a soft crystal's coefficients, or those whose electrons' and atoms' parts largely cancel, can be much further off."}, "notes": ["The coefficients are the independent ones of one domain, in Voigt's notation, with x along a and y in the plane of a and b. e is for a held strain, and d for a free crystal. Both change sign in the inverted crystal.", "The remaining notes are on the crystal's structure and ground state.", "The gap in r²SCAN+rVV10 is typically 20 to 30% too narrow, by our tests."], "caution": "The crystal's structure or ground state is in some doubt; see the notes after the results.", "values": {"largest_longitudinal_e_C_per_m2": 0.25, "largest_longitudinal_d_pC_per_N": 7.5, "largest_shear_d_pC_per_N": 22.8, "size_of_hydrostatic_d_pC_per_N": 0.0, "largest_longitudinal_g_mV_m_per_N": 114, "largest_thickness_coupling_k2_percent": 1.7, "largest_shear_thickness_coupling_k2_percent": 5.1, "largest_clamped_film_e31f_C_per_m2": 0.3, "largest_harvesting_figure_GPa": 1.4, "e_C_per_m2": {"e14": 0.18, "e36": 0.3}, "d_pC_per_N": {"d14": 8.1, "d36": 22.8}, "elastic_constants_GPa": {"C11": 51.4, "C12": 20.4, "C13": 30.1, "C33": 38.0, "C44": 21.9, "C66": 13.3}}, "structure": {"cell": {"a": 6.131, "c": 9.887}, "sites": [["Mg", "4d", 0, 0.5, 0.25], ["Si", "2a", 0, 0, 0], ["Se", "8i", 0.2298, 0.2298, 0.1111]], "relaxed_in": "r²SCAN+rVV10", "starting_structure": "a calculated one from the Alexandria database"}, "ground_state": {"method": "r²SCAN+rVV10", "program": "dft", "energy_above_hull_meV_per_atom": 53, "magnetic_order": "none"}, "notes_on_the_results": {"notes": ["The longitudinal e is largest in size along (x, y, z) = (0.58, 0.58, 0.58), at +0.25 C/m². Of that, −0.42 comes from the electrons with the atoms held, and +0.67 from the atoms' shifts.", "A plate's most nearly longitudinal thickness vibration has a coupling k² of up to 1.7%, with the plate's normal along (x, y, z) = (0.58, 0.58, 0.57). Along it, the static permittivity with the cell held is 7.1, and the stiffness against stretching is 59 GPa. A shear thickness vibration's k² is up to 5.1%, with the normal along (x, y, z) = (0.75, 0.00, 0.66). Its motion is along (x, y, z) = (0.00, 1.00, 0.00), with an e of 0.24 C/m² in size and a stiffness at zero field of 17.0 GPa. The static permittivity along that normal is 7.1.", "In a film that its substrate holds in the plane, the transverse coefficient e₃₁,f, which is the charge on its faces for a stretch in the plane, is up to 0.30 C/m² in size, with the film's normal along c. With that normal, e₃₁,f is −0.30 C/m² for a stretch along (x, y, z) = (0.71, −0.71, 0.00), against +0.30 for one across that. Of the −0.30, +0.43 comes from the electrons with the atoms held, and −0.73 from the atoms' shifts, to which the vibration at 259 cm⁻¹ (83% Mg and 17% Se, by kinetic energy) gives −0.65. The harvesting figure e₃₁,f²/ε is up to 1.4 GPa, with the normal along c, where the film's relative permittivity is 7.2.", "In size, the largest longitudinal d is 7.5 pC/N, along (x, y, z) = (0.58, 0.58, 0.58). The largest voltage coefficient g of a plate with electrodes on its faces, which is d over the free crystal's permittivity, both along its normal, is 114 mV m/N, along (x, y, z) = (0.58, 0.58, 0.56). The largest shear coefficient of any cut is 22.8 pC/N in size, with the field along c, and the shear in the plane normal to the field. The crystal isn't polar, so an equal pressure on all sides gives no polarisation.", "The remaining notes are on the crystal's structure and ground state.", "The crystal lies 53 meV per atom above another structure of this formula, one from the Materials Project in space group Pnma."]}, "run_times": {"this_property": ["r²SCAN+rVV10 finite-difference Γ-point phonons with their ground state (7 atoms, 75 k-points): 21 s on 16 vCPUs (AMD EPYC).", "r²SCAN DFPT permittivity and Born charges with their ground state (7 atoms, 75 k-points, further k-points of its own for the field's response): 20 s on 4 vCPUs (Intel Xeon).", "r²SCAN+rVV10 single point with Berry-phase polarisation, 5 runs (7 atoms, 4×4×4 k-mesh): 4 to 6 s each on 4 vCPUs (AMD EPYC), summing to 27 s.", "Together these used 8.7 vCPU-minutes."]}}